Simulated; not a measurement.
{"formula": "MgZr3Rh2", "space_group": "P4mm", "property": "relaxed structure and formation energy", "method": {"name": "r²SCAN", "program": "dft", "known_error": "On alloys and other crystals with few anions or none in our tests, it missed measured formation enthalpies by 0.05 eV per atom and volumes by 1.5% on average. Its competing phases and elements may have used any of our builds. Put on one zero, their energies agreed within 0.13 meV per atom in nine of ten, but about one magnetic run in fifty ended in another state."}, "notes": ["A learned potential took the relaxation's first steps, and DFT finished it. No distortion of lower symmetry was looked for, except any that an order of spins or orbitals brings, so the crystal may be unstable against one.", "The hull is built from a list of measured and predicted phases of these elements, in the same method. Most of those were relaxed by a learned potential and then loosely by DFT, which in a few left the potential's cell as it was.", "In our tests the cohesive energies of 22 transition metals missed by 0.4 eV per atom on average, and a compound carries its elements' errors in proportion.", "The states at the Fermi level are averaged over about 0.1 eV.", "A label such as Zr1 counts that element's sites, in the structure's order.", "The formation energy is relative to hcp Mg, ω-Zr (lower in r²SCAN than its usual form) and fcc Rh.", "Our list of phases has no other structure of this formula, so none was compared.", "r²SCAN can give a metal moments that are too large, or that the real one lacks, and can choose the wrong order."], "caution": "Some of these results are doubtful; see the notes after them.", "structure": {"cell": {"a": 3.272, "c": 10.574}, "sites": [["Mg", "1a", 0, 0, 0], ["Zr", "1a", 0, 0, 0.2897], ["Zr", "1b", 0.5, 0.5, 0.4849], ["Zr", "1b", 0.5, 0.5, 0.7955], ["Rh", "1a", 0, 0, 0.6417], ["Rh", "1b", 0.5, 0.5, 0.1475]], "relaxed_in": "r²SCAN", "before_relaxation": {"source": "a calculated one from the Open Quantum Materials Database", "space_group": "P4mm", "cell": {"a": 3.296, "c": 10.503}, "sites": [["Mg", "1a", 0, 0, 0], ["Zr", "1a", 0, 0, 0.2916], ["Zr", "1b", 0.5, 0.5, 0.4865], ["Zr", "1b", 0.5, 0.5, 0.7988], ["Rh", "1a", 0, 0, 0.6464], ["Rh", "1b", 0.5, 0.5, 0.1473]]}}, "values": {"formation_energy_eV_per_atom": -0.514, "energy_above_hull_meV_per_atom": 75, "cohesive_energy_eV_per_atom": 5.46, "band_gap_eV": 0.0, "states_at_fermi_level_per_eV_per_atom": 0.53, "unenhanced_sommerfeld_coefficient_mJ_per_K2_per_mol_of_atoms": 1.24, "density_g_per_cm3": 7.39, "volume_Å3_per_atom": 18.87, "magnetic_order": "ferromagnetic", "kind_of_order_is_decided_in_this_method": false, "net_moment_μB_per_formula_unit": 1.0, "dimensions_of_bonding": 3, "is_polar": true, "nearest_neighbours_Å": {"Zr–Rh": 2.76, "Mg–Rh": 2.79}, "neighbours": {"Mg": "4 Rh at 2.79 Å, 5 Zr (1 at 3.06 and 4 at 3.17 Å) and 4 Mg at 3.27 Å", "Zr1": "4 Rh at 2.76 Å, 1 Mg at 3.06 Å and 8 Zr (4 at 3.10 and 4 at 3.27 Å)", "Zr2": "4 Rh at 2.85 Å and 9 Zr (4 at 3.10, 4 at 3.27 and 1 at 3.28 Å)", "Zr3": "4 Rh at 2.83 Å, 4 Mg at 3.17 Å and 5 Zr (4 at 3.27 and 1 at 3.28 Å)", "Rh1": "8 Zr (4 at 2.83 and 4 at 2.85 Å) and 4 Rh at 3.27 Å", "Rh2": "4 Zr at 2.76 Å and 4 Mg at 2.79 Å"}, "lowest_mixture_of_other_formulas": [{"formula": "ZrRh", "space_group": "Pnma", "share_of_atoms": 0.667, "formation_energy_eV_per_atom": -0.871, "structure_is_from": "the Materials Project"}, {"formula": "MgZr", "space_group": "P4/nmm", "share_of_atoms": 0.333, "formation_energy_eV_per_atom": -0.023, "structure_is_from": "OQMD"}], "energy_above_that_mixture_meV_per_atom": 75}, "notes_on_the_results": {"notes": ["The magnetic order is undecided, since the lowest states are too close to rank with confidence."]}, "run_times": {"relaxation_and_ground_state": ["The learned potential PET-MAD, first guess at the structure, which DFT may not use (6 atoms): 10 s on 4 vCPUs (AMD EPYC).", "r²SCAN single point, 9 runs: from 10 s (6 atoms, 392 k-points, light settings) to 46 s (6 atoms, 768 k-points, spin-polarised) on 4 vCPUs (AMD EPYC), summing to 3.9 min.", "r²SCAN single point, 5 runs (spin-polarised): from 15 s (12 atoms, 200 k-points, light settings) to 49 s (24 atoms, 108 k-points, light settings) on 16 vCPUs (AMD EPYC), summing to 2.4 min.", "r²SCAN relaxation (6 atoms, 324 k-points, spin-polarised, 5 steps): 13 s on 16 vCPUs (AMD EPYC).", "r²SCAN single point, 2 runs (12 atoms, spin-polarised, light settings): 55 s (196 k-points) and 60 s (200 k-points) on 4 vCPUs (AMD EPYC).", "r²SCAN single point with band energies (6 atoms, 968 k-points, bands at 196 k-points, spin-polarised): 19 s on 16 vCPUs (AMD EPYC).", "Together these used 70 vCPU-minutes."]}}